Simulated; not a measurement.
{"material": "amorphous GeO₂", "defect": "interstitial Cl", "method": "These results are calculated by density functional theory, in the hybrid HSE06 unless a key names another functional. The film is modelled by 6 periodic cells, with no surface, which were chosen from 11 for a low energy and a wide gap. First the learned potential PET-MAD-S 1.6 quenched them from the melt at about 60 K/ps, with springs to keep hot anions from pairing. r²SCAN then aged each by keeping whichever of over 100 local disturbances lowered it, and r²SCAN+rVV10 relaxed it to zero stress. Plain r²SCAN then relaxed its atoms once more. Each site is a random hollow of a cell. The film only relaxes about the defect, and isn't melted or annealed with it, so an impurity that was there during growth may be bonded otherwise. The search can move the defect by a bond or more, and to another place at each charge. Our plane-wave PAW DFT code relaxed each charge at fixed volume and spin, first in r²SCAN (500 eV) from distorted starts and from the neighbouring charges' structures, and then in HSE06 (450 eV) from the best of those, at the k-point (¼, ¼, ¼), with Γ too for the band edges. Spin–orbit coupling and zero-point motion are left out. Charged cells have Kumagai and Oba's correction, and vertical levels that of Gake et al., both in our own code, with the film's dielectric constants from perturbation theory in r²SCAN, at Γ in one to three of its cells.", "known_error": "In our tests, mostly on vacancies, H and main-group guests in oxides and nitrides, a site's thermodynamic level in HSE06 moved by 0.05 eV in VASP at the same structures (root mean square), by 0.2 in a cell four times as large, and by 0.2 with 60% more starts, which moved a mean of six sites by 0.1. Most hardly moved, and a few by 1 eV or more. Those starts moved HSE06's vertical levels by 0.4 eV, and formation energies in both HSE06 and r²SCAN by 0.2, apart from two sites in Si₃N₄. Where we compared them, HSE06's gaps of such cells lay from about 1.5 eV under measured ones (SiO₂ and AlN) to about 1 over (Nb₂O₅), so whether a level near an edge is in a real film's gap isn't settled.", "check_against_measurements": "In HSE06, eleven vertical levels in amorphous oxides were 0.9 eV from measured absorption, photoemission and detrapping energies (root mean square), which misses our bar of 0.6, though an absorption also has the attraction that these leave out. The error in a change was 1.2 eV, against 2.1 for predicting none. HSE06's thermodynamic levels in two silicate glasses failed against redox potentials in melts: under 80% of pairs were in order, and changes were worse than predicting none. A melt compensates each charge and these cells don't, and the errors follow the defect's charge, by about 1 eV for each unit.", "definitions": "A level is the Fermi level at which two relaxed charges are equal in energy, whatever barrier lies between them. A vertical level keeps the atoms of its first charge, and has no attraction between electron and hole. Each method's edges are its own highest filled and lowest empty levels of the same cell with nothing added. They can be tail states, and they and the film's own traps can lie on the miscoordinated atoms that a fast quench leaves. U is the level at which a charge gains an electron less that at which it loses one. It is given only at sites where every carrier is on or beside the defect, so its mean needn't be the difference of the mean levels. A carrier counts as spread if under about half of it lies in a sphere of 15 atoms' volume. So small a cell can't hold a shallow, hydrogen-like state. A state with no unpaired electron is spin-restricted. Each method has its own state of each charge, which is the lowest that it found, except that one with a spread carrier has to be 0.7 eV lower to count, and one with a carrier trapped elsewhere 0.5 eV. Charges that weren't tried can be lower, as the film itself can trap further carriers. A bond is any contact within 0.45 Å of the covalent radii's sum that no third atom bridges at over 80°. Formation energies have the Fermi level at the method's own valence edge, and exchange atoms with Cl₂ molecules. They leave out what the glass itself gained, where undoing the defect shows a gain. An atom's spin or share is that in its Voronoi cell.", "charges_tried": ["+1", "0", "−1"], "site": "5 of 6", "place_angstrom": [7.66, 10.87, 5.83], "the_host_cells_atoms_by_number_of_bonds_in_r2scan": {"Ge": {"4": 36}, "O": {"2": 72}}, "structure_before_relaxing_made_from_the_r2scan_host": {"lattice_angstrom": [[12.326, -0.205, -0.277], [-0.206, 11.805, -0.128], [-0.279, -0.127, 11.4]], "positions_angstrom": {"Ge1": [4.34, 6.1, 3.84], "Ge2": [3.3, 0.14, 9.24], "Ge3": [2.19, 4.35, 8.9], "Ge4": [5.08, 2.06, 2.57], "Ge5": [4.16, 5.97, 7.0], "Ge6": [8.89, 7.92, 3.61], "Ge7": [11.45, 9.47, 8.55], "Ge8": [5.05, 1.23, 6.77], "Ge9": [4.36, 2.43, 10.8], "Ge10": [7.1, 5.72, 4.65], "Ge11": [1.97, 9.57, 7.82], "Ge12": [6.59, 3.94, 7.17], "Ge13": [1.63, 4.59, 3.51], "Ge14": [11.07, 9.94, 3.8], "Ge15": [8.91, 7.89, 9.43], "Ge16": [0.25, 2.47, 1.56], "Ge17": [8.96, 4.91, 8.85], "Ge18": [4.72, 11.15, 3.91], "Ge19": [4.97, 8.71, 7.75], "Ge20": [1.49, 6.27, 11.2], "Ge21": [6.52, 8.93, 5.05], "Ge22": [4.21, 7.78, 1.2], "Ge23": [-0.07, 11.8, -0.16], "Ge24": [9.91, 2.14, 8.42], "Ge25": [1.78, 11.07, 4.94], "Ge26": [0.57, 1.84, 8.25], "Ge27": [-0.16, 6.57, 2.27], "Ge28": [1.33, 9.04, 0.97], "Ge29": [6.85, 10.15, 9.62], "Ge30": [10.08, 4.5, 0.68], "Ge31": [7.22, 1.48, 10.13], "Ge32": [10.77, -0.15, 6.56], "Ge33": [2.85, 2.35, 4.96], "Ge34": [10.52, 0.23, 1.87], "Ge35": [8.05, 2.21, 1.78], "Ge36": [7.4, 8.48, 0.58], "O37": [3.23, 10.33, 4.32], "O38": [3.37, 3.57, 9.93], "O39": [3.03, 5.42, 2.92], "O40": [0.95, 1.52, 0.26], "O41": [9.11, 6.57, 8.31], "O42": [0.83, 5.72, 1.1], "O43": [0.9, 7.92, 10.92], "O44": [11.26, 3.22, 0.68], "O45": [4.82, 0.31, 2.57], "O46": [10.51, 10.1, 7.22], "O47": [8.13, 7.38, 10.91], "O48": [8.25, 8.95, 4.89], "O49": [11.92, 1.11, 2.44], "O50": [7.26, 4.5, 8.68], "O51": [7.61, 4.64, 5.91], "O52": [4.96, 4.43, 6.87], "O53": [0.27, 5.69, 3.72], "O54": [1.84, 3.76, 5.03], "O55": [7.19, -0.01, 9.24], "O56": [3.48, 6.52, 0.2], "O57": [4.59, 0.12, 8.04], "O58": [5.86, 2.55, 9.88], "O59": [3.05, 9.11, 1.33], "O60": [0.45, 8.76, 8.11], "O61": [2.81, 5.73, 8.04], "O62": [5.49, 0.42, 5.3], "O63": [8.57, 6.21, 3.86], "O64": [5.26, 9.51, 9.26], "O65": [1.95, 0.91, 4.52], "O66": [11.51, 1.82, 9.05], "O67": [6.77, 2.4, 2.94], "O68": [8.04, 8.41, 2.18], "O69": [6.19, 7.2, 5.11], "O70": [1.93, 1.17, 9.05], "O71": [0.47, 10.14, 4.3], "O72": [5.85, 9.59, 6.51], "O73": [3.6, 6.4, 5.4], "O74": [4.69, 7.49, 2.85], "O75": [10.52, 8.55, 9.69], "O76": [5.76, 5.04, 3.75], "O77": [10.76, 0.04, 0.12], "O78": [9.85, 3.79, 7.83], "O79": [0.74, 10.65, 0.89], "O80": [4.7, 2.92, 1.1], "O81": [6.48, 2.19, 7.13], "O82": [3.96, 0.72, 10.73], "O83": [5.35, 7.01, 7.78], "O84": [0.32, 8.25, 2.21], "O85": [8.77, 2.19, 9.74], "O86": [7.5, 10.12, -0.07], "O87": [5.73, 8.04, 0.39], "O88": [-0.04, 0.96, 6.87], "O89": [5.91, 9.89, 3.72], "O90": [9.18, 1.11, 2.51], "O91": [10.6, 8.24, 3.83], "O92": [9.54, 0.94, 7.18], "O93": [7.43, 1.29, 0.43], "O94": [7.95, 9.15, 8.67], "O95": [2.52, 10.31, 9.31], "O96": [3.27, 8.54, 7.31], "O97": [9.59, 4.95, 10.46], "O98": [1.19, 3.42, 7.83], "O99": [1.78, 10.89, 6.68], "O100": [1.07, 5.17, 9.96], "O101": [1.54, 3.29, 2.34], "O102": [10.51, 5.95, 1.6], "O103": [3.54, 2.09, 6.54], "O104": [10.4, 10.38, 2.26], "O105": [-0.26, 11.12, 9.6], "O106": [10.32, 11.2, 4.77], "O107": [8.61, 3.82, 1.36], "O108": [4.12, 2.75, 3.84], "Cl109": [7.66, 10.87, 5.83]}}, "gap_in_hse06_ev": 5.19, "gap_in_r2scan_ev": 3.9, "levels": [{"charges": "+1/0", "above_valence_edge_in_hse06_ev": 2.27, "below_conduction_edge_in_hse06_ev": 2.92, "above_valence_edge_in_r2scan_ev": 1.28}, {"charges": "0/−1", "above_valence_edge_in_hse06_ev": 2.28, "below_conduction_edge_in_hse06_ev": 2.92, "above_valence_edge_in_r2scan_ev": 1.35}], "vertical_levels": [{"from_charge": "0", "to_charge": "−1", "above_valence_edge_in_hse06_ev": 4.52, "below_conduction_edge_in_hse06_ev": 0.67}], "u_by_charge_in_hse06_ev": {"0": 0.0}, "states_in_hse06": [{"charge": "+1", "unpaired_electrons": 0, "carriers": "on or beside the defect", "lowest_of_the_charges_tried_at_fermi_levels": "below 2.27 eV", "formation_energy_in_hse06_ev": -1.07, "formation_energy_in_r2scan_ev": -0.39, "correction_included_in_hse06_ev": 0.39, "bonds_of_the_added_Cl": "O at 1.67 Å", "new_bonds_between_anions": ["O90–Cl109 at 1.67 Å"], "unpaired_electrons_tried_in_either_method": [0, 2], "starts": {"HSE06": 1, "r²SCAN": 39}, "largest_force_ev_per_angstrom": 0.033, "relaxed_positions_of_atoms_that_moved_over_0.15_angstrom": {"Ge3": [2.55, 4.21, 8.95], "Ge4": [4.85, 2.0, 2.5], "Ge7": [11.47, 9.42, 8.4], "Ge9": [4.58, 2.32, 10.85], "Ge14": [10.83, 10.24, 3.69], "Ge16": [0.03, 2.49, 1.48], "Ge18": [4.59, 11.1, 3.82], "Ge20": [1.66, 6.04, 11.3], "Ge23": [-0.06, 11.67, -0.29], "Ge24": [10.06, 2.21, 8.51], "Ge25": [1.61, 11.07, 4.76], "Ge26": [0.71, 1.88, 8.29], "Ge28": [1.42, 8.9, 0.84], "Ge30": [10.08, 4.65, 0.63], "Ge31": [7.68, 1.37, 10.59], "Ge34": [10.15, 0.19, 1.39], "Ge35": [8.15, 2.57, 2.16], "O37": [3.07, 10.33, 4.18], "O38": [3.98, 3.36, 9.58], "O39": [3.03, 5.25, 2.97], "O40": [0.8, 1.4, 0.34], "O41": [8.86, 6.58, 8.27], "O42": [0.91, 5.62, 1.19], "O43": [1.03, 7.64, 10.89], "O44": [11.27, 3.41, 0.45], "O45": [4.7, 0.25, 2.48], "O46": [10.58, 10.1, 7.07], "O48": [8.21, 9.09, 4.87], "O49": [11.29, 1.24, 2.14], "O50": [7.21, 4.3, 8.72], "O55": [7.27, 0.05, 9.59], "O56": [3.62, 6.36, 0.33], "O57": [4.54, 0.02, 7.86], "O58": [6.36, 2.41, 11.0], "O59": [3.13, 9.05, 1.19], "O61": [2.93, 5.73, 8.2], "O62": [5.41, 0.4, 5.16], "O63": [8.62, 6.31, 4.06], "O66": [11.68, 1.97, 9.08], "O67": [6.56, 2.36, 2.68], "O68": [7.92, 8.23, 2.25], "O70": [2.01, 1.16, 9.18], "O71": [0.24, 10.47, 3.89], "O75": [10.55, 8.47, 9.52], "O77": [10.71, -0.3, -0.17], "O79": [0.76, 10.48, 0.66], "O80": [4.27, 2.78, 1.04], "O82": [4.3, 0.62, 10.55], "O85": [9.03, 2.19, 9.94], "O90": [9.09, 2.16, 3.6], "O91": [10.53, 8.5, 3.73], "O92": [9.63, 0.96, 7.37], "O93": [8.61, 1.16, 0.97], "O97": [9.45, 5.1, 10.44], "O98": [1.46, 3.39, 7.86], "O99": [1.55, 10.74, 6.48], "O100": [1.51, 4.68, 10.25], "O101": [1.24, 3.16, 2.48], "O104": [9.81, 10.62, 2.29], "O105": [-0.26, 11.1, 9.44], "O106": [10.26, 11.46, 4.8], "O107": [8.6, 4.02, 1.35], "Cl109": [10.0, 15.11, 3.95]}}, {"charge": "0", "unpaired_electrons": 1, "carriers": "on or beside the defect", "lowest_of_the_charges_tried_at_fermi_levels": "above 2.27 eV and below 2.28 eV", "formation_energy_in_hse06_ev": 1.2, "formation_energy_in_r2scan_ev": 0.89, "bonds_of_the_added_Cl": "none", "atoms_with_most_spin": [{"atom": "Cl109", "spin": 0.84}, {"atom": "O49", "spin": 0.15, "from_the_added_atom_angstrom": 2.5, "bonds": "Ge at 1.77, Ge at 1.77 Å"}], "unpaired_electrons_tried_in_either_method": [1], "starts": {"HSE06": 1, "r²SCAN": 38}, "largest_force_ev_per_angstrom": 0.032, "relaxed_positions_of_atoms_that_moved_over_0.15_angstrom": {"O44": [11.3, 3.28, 0.54], "O49": [11.78, 1.21, 2.45], "O90": [9.04, 0.92, 2.44], "Cl109": [10.69, 14.71, 3.99]}}, {"charge": "−1", "unpaired_electrons": 0, "lowest_of_the_charges_tried_at_fermi_levels": "above 2.28 eV", "formation_energy_in_hse06_ev": 3.48, "formation_energy_in_r2scan_ev": 2.24, "correction_included_in_hse06_ev": 0.1, "bonds_of_the_added_Cl": "Ge at 2.15 Å", "unpaired_electrons_tried_in_either_method": [0], "starts": {"HSE06": 1, "r²SCAN": 25}, "largest_force_ev_per_angstrom": 0.034, "relaxed_positions_of_atoms_that_moved_over_0.15_angstrom": {"Ge1": [4.73, 6.13, 3.98], "Ge6": [8.75, 7.9, 3.69], "Ge10": [7.54, 4.99, 4.61], "Ge12": [6.53, 3.97, 7.48], "Ge13": [1.86, 4.71, 3.52], "Ge21": [6.29, 8.88, 4.95], "Ge22": [4.28, 7.61, 1.14], "Ge23": [0.07, 11.79, -0.09], "O39": [3.31, 5.49, 3.03], "O48": [8.03, 8.94, 4.88], "O50": [7.36, 4.42, 8.95], "O51": [7.37, 4.99, 6.35], "O52": [4.86, 4.35, 7.52], "O53": [0.49, 5.79, 3.76], "O59": [3.07, 8.87, 1.47], "O67": [6.71, 2.29, 2.85], "O69": [5.89, 7.22, 4.96], "O73": [3.71, 5.99, 5.47], "O74": [5.04, 7.24, 2.63], "O76": [5.99, 4.84, 3.85], "O79": [0.92, 10.65, 0.93], "O87": [5.72, 8.06, 0.24], "O89": [5.77, 9.91, 3.62], "O91": [10.45, 8.28, 3.91], "O97": [9.76, 4.95, 10.51], "O101": [1.62, 3.41, 2.33], "O102": [10.59, 5.84, 1.71], "Cl109": [8.71, 15.15, 4.28]}}]}